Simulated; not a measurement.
{"formula": "La2Pt5Al3", "space_group": "Ibam", "property": "electric field gradients and quadrupole couplings", "method": {"name": "r²SCAN", "program": "dft", "known_error": "These runs use's own PAW data, which differ from the ground state's."}, "notes": ["The gradients are for atoms at rest. Vzz is the tensor's principal value of largest size. A coupling is the size of eQVzz/h, for the isotope's tabulated quadrupole moment Q (Stone, IAEA, INDC(NDS)-0833, 2021). A site's number counts its element's sites in the structure's order.", "Spin–orbit coupling is left out, which can move the gradients at and beside Pt. In our tests it moved some heavy elements' by next to nothing, and Bi's in Bi₂Se₃ by over half."], "caution": "Some of these results are doubtful; see the notes after them.", "structure": {"cell": {"a": 9.892, "b": 13.325, "c": 5.914}, "sites": [["La", "8j", 0.2623, 0.1362, 0], ["Pt", "4a", 0, 0, 0.25], ["Pt", "8g", 0, 0.2227, 0.25], ["Pt", "8j", 0.1183, 0.3761, 0], ["Al", "4b", 0.5, 0, 0.25], ["Al", "8j", 0.1355, 0.8896, 0]], "relaxed_in": "r²SCAN", "starting_structure": "a calculated one from the Alexandria database"}, "values": {"sites": {"La": {"Vzz_1e21_V_per_m2": 4.74, "asymmetry": 0.59, "isotope": "139La", "quadrupole_coupling_size_MHz": 23.6, "highest_NQR_line_MHz": 4.87}, "Pt1": {"Vzz_1e21_V_per_m2": 10.7, "asymmetry": 0.55, "Vzz_axis": "along a"}, "Pt2": {"Vzz_1e21_V_per_m2": 21.2, "asymmetry": 0.07, "Vzz_axis": "at 50° to its shortest bond (to Al)"}, "Pt3": {"Vzz_1e21_V_per_m2": -16.7, "asymmetry": 0.44, "Vzz_axis": "at 47° to its shortest bond (to Al)"}, "Al1": {"Vzz_1e21_V_per_m2": 0.81, "asymmetry": 0.32, "isotope": "27Al", "quadrupole_coupling_size_MHz": 2.86, "highest_NQR_line_MHz": 0.841}, "Al2": {"Vzz_1e21_V_per_m2": -1.94, "asymmetry": 0.37, "isotope": "27Al", "quadrupole_coupling_size_MHz": 6.87, "highest_NQR_line_MHz": 2.01}}}, "ground_state": {"method": "r²SCAN", "program": "dft", "energy_above_hull_meV_per_atom": 60, "magnetic_order": "none"}, "notes_on_the_results": {"notes": ["By Löwdin's projections in the DFT code, Pt1's d orbitals hold 9.05 electrons, and dxy + dx²−y² − (dxz + dyz)/2 − dz² is −0.09, with z along the axis of Vzz; Pt2's d orbitals hold 9.02 electrons, and dxy + dx²−y² − (dxz + dyz)/2 − dz² is −0.02, with z along the axis of Vzz; Pt3's d orbitals hold 9.04 electrons, and dxy + dx²−y² − (dxz + dyz)/2 − dz² is 0.00, with z along the axis of Vzz. These counts move charge from anions to cations, so they compare only between sites with like neighbours, and to about 0.03 electron. A positive imbalance makes Vzz more positive, but uneven p orbitals, which aren't counted, often outweigh it.", "The gradient at Pt1, Pt2 and Pt3 is what is left of large parts that cancel.", "At La, Al1 and Al2, a coarser mesh of k-points may change the gradient by up to a quarter, or by 0.04 × 10²¹ V/m² where it is small.", "We haven't compared a gradient at Pt1, Pt2 and Pt3 with measurement, so the known error doesn't cover it."]}, "run_times": {"this_property": ["r²SCAN single point with electric field gradients (20 atoms, 540 k-points): 3.0 min on 4 vCPUs (Intel Xeon).", "r²SCAN single point with electric field gradients on a coarser k-mesh as a check (20 atoms, 288 k-points): 2.4 min on 4 vCPUs (Intel Xeon).", "r²SCAN single point (20 atoms, 288 k-points): 45 s on 16 vCPUs (Intel Xeon).", "Together these used 34 vCPU-minutes."]}}